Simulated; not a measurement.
{"material": "Ni₂Ge on AlGaAs₂(001)", "family": "semiconductors under one contact", "design": {"semiconductor": "AlGaAs2", "face": "(001)", "contact": "Ni2Ge"}, "name": "Ni₂Ge on AlGaAs₂(001)", "semiconductor": "AlGaAs2", "semiconductor_face": "(001)", "contact": "Ni2Ge", "contact_structure": "Co₂Si type", "contact_space_group": "Pnma", "spin": "none, so any magnetic order is left out", "terminating_element": null, "segregated_element": null, "method": "Periodic cells of alternating semiconductor and contact, each with two interfaces and its own orientation of the contact, which takes the strain. The learned potential PET-MAD chose each cell's endings and arrangement. Our DFT code then relaxed all but the semiconductor's middle in r²SCAN (PAW, 480 eV). A barrier joins r²SCAN's Fermi level to the bulk's HSE06 band edges through the electrostatic potential in that middle, with spin–orbit coupling in the valence edge. It and the interface energy are means of the cell's two interfaces. The interface energy is against the bulk semiconductor and the strained contact, whose strain energy is the learned potential's, at the chemical potentials given, which are in the middle of any range that is left free, and against the pure element for any added atoms. That with no reservoir has each cell at the potentials that favour it least, of those that the two crystals allow with the difference between the two mixed elements held as given. A relaxation has settled once its forces are under 0.12 eV/Å and the next step promises under 0.03 eV, or once they are under 0.35 eV/Å and two steps have gained under 0.03 eV.", "check_against_measurements": {"summary": "The calculated electron barriers were compared with 84 published values, for cleanly laid metals and a few silicides on 16 semiconductors, and their difference between two semiconductors under one contact was 0.42 eV off (root mean square), or 0.38 eV without two partly finished cases. Diamond, SiC, GaN and ZnO were then set aside, as their barriers had been 0.6 to 1.2 eV off in separate checks of changing the contact, and on the other eleven it was 0.30 eV off, against 0.58 eV for predicting none, with barriers that were 0.16 eV too low on average, and nearly 0.4 eV on ZnS, ZnTe and CdTe. The difference between two contacts on one III–V crystal was worse than predicting none, and so was that between two nitrides or other such compounds on Si or Ge. On Ge, counting a later comparison, six of the seven contacts that were calculated under 0.35 eV measure 0.49 to 0.60. The ordered alloys, InAs, GaSb, AlSb, AlP, BP, BAs, BeTe, CdSe, the polar faces of CdS, compound contacts on any of these but Si and Ge, hole barriers, interface energies and the effect of changing the face are unchecked.", "properties": {"electron barrier": {"bar": "missed, with an error in a change of 0.42 eV, against a bar of 0.40 and 1.50 for predicting no change, once two partly finished cases are counted", "least_change_taken_as_resolved": "0.45 eV"}}, "failed": {"a barrier's change between two contacts on one III–V crystal": "an error in a change of 0.22 eV, against a bar of 0.40 and 0.17 for predicting no change", "a barrier's change between two nitrides or other such compounds on Si or Ge": "an error in a change of 0.36 eV, against a bar of 0.40 and 0.26 for predicting no change"}}, "notes": ["arsenic's chemical potential is against its layers as r²SCAN relaxed them, which lie much further apart than in grey arsenic", "every interface is clean and at 0 K; the search lets the outer 3 to 4 Å of each crystal mix, which for a reactive metal can take up most or all of the contact, as that may be only 11 Å thick", "the search is short and can miss the lowest arrangement, and the barriers have no image lowering or band bending", "the k-mesh is shifted to leave out the zone's centre, so states at a band's very edge aren't sampled; a negative barrier means that the Fermi level lies in the band, and its size is rough", "VASP supplied the band edges' small steps from the k-mesh to the true extrema, and the spin–orbit shift", "the two mixed elements' chemical potentials differ as the energies of formation of AlAs and GaAs do, or as nearly as the contact allows", "AlGaAs₂ is an ordered crystal, which stands for the alloy with equal parts", "a parent compound's calculated gap is 0.2 to 0.4 eV too narrow, so this crystal's is probably narrower than the real alloy's"], "caution": "Some of these results are doubtful; see the notes after them.", "electron_barrier_eV": 0.9, "hole_barrier_eV": 0.84, "hse06_band_gap_eV": 1.74, "interface_energy_J_per_m2": 1.28, "interface_energy_with_no_reservoir_J_per_m2": 1.55, "values_are": "means over the cells", "cells_without_a_result": 0, "barrier_standard_error_eV": 0.1, "barrier_standard_error_is": "from the 0.14 eV by which such a contact's cells usually scatter", "chemical_potentials_against_the_elements_eV": {"Al": -0.79, "Ga": -0.45, "As": -0.45, "Ni": -0.19, "Ge": -0.39}, "cells": [{"contact_face": "(001)", "contact_strains_percent": [5.7, -5.2], "area_angstrom2": 96.7, "formula": "Al26As47Ga24Ge40Ni90", "electron_barrier_eV": 0.88, "hole_barrier_eV": 0.86, "interface_energy_J_per_m2": 1.28, "k_mesh": [4, 4, 1], "largest_force_eV_per_angstrom": 0.077, "relaxation_settled": true, "thickest_mixed_layer_angstrom": 0.0, "contact_atoms": 130, "contact_atoms_over_3.6_angstrom_from_the_semiconductors": 90, "structure_from_the_learned_potential": {"lattice_angstrom": [[4.015, 8.029, 0.0], [-8.029, 8.029, 0.0], [2.215, -6.921, 38.248]], "species": ["Ge", "Ge", "Ge", "Ge", "Ge", "Ni", "Ni", "Ni", "Ni", "Ni", "Ni", "Ni", "Ni", "Ni", "Ni", "Ge", "Ge", "Ge", "Ge", "Ni", "Ge", "Ni", "Ni", "Ni", "Ni", "Ni", "Ni", "Ni", "Ni", "Ni", "Al", "Al", "Al", "Al", "Al", "Al", "Al", "As", "As", "As", "As", "As", "As", "Ga", "Ga", "Ga", "Ga", "Ga", "Ga", "As", "As", "As", "As", "As", "As", "Al", "Al", "Al", "Al", "Al", "Al", "As", "As", "As", "As", "As", "As", "Ga", "Ga", "Ga", "Ga", "Ga", "Ga", "As", "As", "As", "As", "As", "As", "Al", "Al", "Al", "Al", "Al", "Al", "As", "As", "As", "As", "As", "As", "Ga", "Ga", "Ga", "Ga", "Ga", "Ga", "As", "As", "As", "As", "As", "As", "Al", "Al", "Al", "Al", "Al", "Al", "As", "As", "As", "As", "As", "As", "Ga", "Ga", "Ga", "Ga", "Ga", "As", "Al", "Ga", "As", "As", "As", "As", "Ni", "Ni", "Ni", "Ni", "Ni", "Ni", "Ni", "Ni", "Ni", "Ni", "Ge", "Ge", "Ge", "Ge", "Ge", "Ni", "Ni", "Ni", "Ni", "Ni", "Ni", "Ni", "Ni", "Ni", "Ni", "Ge", "Ge", "Ge", "Ge", "Ge", "Ni", "Ni", "Ni", "Ni", "Ni", "Ni", "Ni", "Ni", "Ni", "Ni", "Ge", "Ge", "Ge", "Ge", "Ge", "Ni", "Ni", "Ni", "Ni", "Ni", "Ni", "Ni", "Ni", "Ni", "Ni", "Ge", "Ge", "Ge", "Ge", "Ge", "Ni", "Ni", "Ni", "Ni", "Ni", "Ni", "Ni", "Ni", "Ni", "Ni", "Ge", "Ge", "Ge", "Ge", "Ge", "Ni", "Ni", "Ni", "Ni", "Ni", "Ni", "Ni", "Ni", "Ni", "Ni", "Ge", "Ge", "Ge", "Ge", "Ge", "Ni", "Ni", "Ni", "Ni", "Ni", "Ni", "Ni", "Ni", "Ni", "Ni"], "cartesian_positions_angstrom": [[-2.771, 9.14, -14.002], [-0.481, 4.428, -13.894], [-6.036, 7.641, -13.936], [2.848, 6.013, -13.874], [0.391, 10.803, -13.906], [-1.705, 7.052, -13.636], [0.534, 2.303, -13.495], [-3.939, 12.061, -13.511], [-5.102, 5.415, -13.496], [1.479, 8.739, -13.455], [-4.129, 7.789, -12.726], [-0.937, 9.424, -12.645], [-3.266, 14.311, -12.578], [-1.753, 3.012, -12.542], [1.284, 4.912, -12.516], [-5.545, 10.838, -12.394], [-3.116, 5.677, -12.282], [0.158, 7.252, -12.056], [-0.641, 1.023, -11.846], [-3.342, 10.105, -11.908], [-2.327, 12.243, -11.691], [2.475, 6.972, -11.704], [-0.058, 11.624, -11.681], [-6.245, 8.657, -11.576], [-1.024, 5.141, -11.455], [-2.076, 7.721, -11.336], [0.955, 9.351, -11.055], [0.484, 3.047, -10.995], [-4.68, 12.627, -11.004], [-5.112, 6.15, -10.971], [-3.284, 14.838, -10.347], [-4.138, 8.258, -10.335], [-1.546, 9.777, -10.257], [1.265, 5.419, -10.134], [-1.8, 3.14, -10.135], [-5.638, 10.494, -9.781], [-2.159, 6.185, -9.594], [0.32, 10.018, -8.696], [0.138, 2.27, -8.608], [-4.383, 5.996, -8.638], [-4.578, 13.849, -8.605], [-3.642, 9.986, -8.445], [-0.154, 6.069, -8.282], [3.971, 8.076, -7.31], [0.003, 12.026, -7.224], [-4.046, 7.952, -7.062], [0.101, 8.123, -7.044], [-3.967, 12.062, -7.029], [-0.0, 4.063, -6.945], [-1.945, 12.03, -5.689], [-6.095, 8.026, -5.738], [2.042, 4.004, -5.62], [2.094, 8.056, -5.679], [-2.067, 4.014, -5.668], [-1.984, 8.033, -5.684], [-2.007, 10.037, -4.256], [-6.022, 6.022, -4.256], [-6.022, 10.037, -4.256], [2.007, 6.022, -4.256], [2.007, 10.037, -4.256], [-2.007, 6.022, -4.256], [0.0, 10.037, -2.844], [-4.015, 6.022, -2.844], [-4.015, 10.037, -2.844], [-4.015, 14.051, -2.844], [0.0, 2.007, -2.844], [0.0, 6.022, -2.844], [0.0, 12.044, -1.422], [-4.015, 8.029, -1.422], [-4.015, 12.044, -1.422], [0.0, 0.0, -1.422], [0.0, 4.015, -1.422], [0.0, 8.029, -1.422], [-2.007, 12.044, 0.0], [-6.022, 8.029, 0.0], [2.007, 4.015, 0.0], [2.007, 8.029, 0.0], [-2.007, 4.015, 0.0], [-2.007, 8.029, 0.0], [-2.007, 10.037, 1.411], [-6.022, 6.022, 1.411], [-6.022, 10.037, 1.411], [2.007, 6.022, 1.411], [2.007, 10.037, 1.411], [-2.007, 6.022, 1.411], [0.0, 10.037, 2.822], [-4.015, 6.022, 2.822], [-4.015, 10.037, 2.822], [-4.015, 14.051, 2.822], [0.0, 2.007, 2.822], [0.0, 6.022, 2.822], [0.0, 12.044, 4.245], [-4.015, 8.029, 4.245], [-4.015, 12.044, 4.245], [0.0, 0.0, 4.245], [0.0, 4.015, 4.245], [0.0, 8.029, 4.245], [-1.989, 11.997, 5.633], [-6.034, 8.026, 5.63], [1.965, 4.024, 5.718], [1.996, 8.036, 5.71], [-1.968, 4.041, 5.715], [-1.997, 8.018, 5.668], [-2.019, 14.02, 6.956], [-2.03, 10.017, 7.066], [-6.035, 9.988, 7.075], [-1.967, 2.032, 7.123], [-1.914, 6.06, 7.143], [1.872, 6.044, 7.165], [-4.039, 13.803, 8.298], [-4.012, 6.156, 8.359], [-0.006, 10.011, 8.436], [-4.048, 10.018, 8.477], [0.067, 1.919, 8.619], [-0.071, 6.193, 8.828], [-0.197, 12.14, 9.55], [-3.834, 15.755, 9.657], [-3.804, 8.049, 9.911], [-4.527, 11.955, 10.004], [0.134, 8.295, 10.287], [-2.254, 12.489, 10.831], [0.917, 2.605, 10.881], [-0.1, 5.251, 11.203], [-5.886, 8.334, 11.392], [2.931, 6.69, 11.499], [-2.923, 3.507, 11.524], [-2.312, 9.983, 11.597], [2.152, 4.463, 11.958], [-3.522, 7.988, 12.243], [-2.686, 14.27, 12.277], [-0.131, 9.553, 12.3], [-0.827, 3.25, 12.35], [0.957, 7.25, 12.521], [-2.259, 5.476, 12.768], [0.24, 0.878, 12.893], [-4.602, 10.356, 12.936], [-1.548, 11.932, 13.048], [-1.267, 7.531, 13.258], [-4.479, 5.979, 13.314], [2.015, 9.241, 13.375], [-3.79, 12.481, 13.472], [1.2, 2.915, 13.581], [0.101, 5.127, 13.731], [-5.542, 8.096, 13.761], [3.248, 6.658, 13.772], [-3.146, 3.316, 13.836], [-2.276, 9.613, 13.876], [-3.159, 7.338, 14.727], [0.09, 8.913, 14.757], [-2.364, 13.85, 14.796], [-0.763, 2.656, 14.819], [-5.635, 12.436, 14.83], [1.338, 6.511, 15.083], [-1.809, 4.749, 15.079], [-4.201, 9.444, 15.137], [-7.399, 7.943, 15.13], [-0.995, 11.034, 15.19], [-3.29, 11.621, 15.782], [2.402, 8.48, 15.816], [-4.075, 5.174, 15.771], [-6.448, 10.072, 15.809], [-0.892, 6.811, 15.814], [-4.465, 14.102, 16.384], [1.154, 10.818, 16.406], [-5.267, 7.599, 16.409], [0.343, 4.455, 16.399], [-2.055, 9.175, 16.447], [-5.417, 11.97, 17.104], [0.212, 8.72, 17.102], [-2.213, 13.513, 17.096], [-0.587, 2.343, 17.121], [-3.024, 7.076, 17.082], [1.27, 6.618, 17.435], [-1.161, 11.415, 17.47], [-7.563, 8.256, 17.44], [-1.956, 4.986, 17.427], [-4.374, 9.837, 17.436], [-3.486, 12.07, 18.421], [2.145, 8.88, 18.405], [-4.298, 5.653, 18.418], [-6.672, 10.478, 18.416], [-1.09, 7.276, 18.403], [3.206, 6.775, 18.728], [-3.236, 3.557, 18.751], [-5.629, 8.358, 18.745], [-0.026, 5.178, 18.729], [-2.447, 9.959, 18.76], [2.232, 4.676, 19.419], [-0.18, 9.492, 19.423], [-2.578, 14.284, 19.435], [-0.978, 3.072, 19.417], [-3.384, 7.854, 19.434], [1.026, 7.068, 20.047], [-1.384, 11.881, 20.066], [0.237, 0.644, 20.039], [-2.177, 5.467, 20.05], [-4.582, 10.264, 20.073], [-3.638, 12.376, 20.737], [1.971, 9.185, 20.707], [-4.414, 5.931, 20.758], [1.181, 2.756, 20.718], [-1.221, 7.582, 20.726], [-4.704, 14.482, 21.05], [-3.095, 3.281, 21.087], [-5.456, 8.051, 21.069], [0.122, 4.86, 21.046], [-2.283, 9.684, 21.091], [-5.563, 12.213, 22.02], [0.046, 9.062, 22.019], [-2.332, 13.805, 22.033], [-0.766, 2.61, 21.982], [-3.137, 7.392, 22.046], [1.404, 6.267, 22.397], [-1.002, 11.146, 22.427], [-7.399, 7.878, 22.324], [-1.792, 4.721, 22.407], [-4.186, 9.488, 22.438], [-3.268, 11.617, 23.064], [2.367, 8.36, 22.965], [-4.043, 5.206, 23.151], [-6.44, 9.981, 22.988], [-0.827, 6.842, 23.024], [-4.506, 14.019, 23.661], [1.178, 10.885, 23.742], [-5.227, 7.623, 23.714], [0.382, 4.342, 23.63], [-2.075, 9.237, 23.739]]}, "structure_relaxed_in_r2scan": {"lattice_angstrom": [[4.015, 8.029, 0.0], [-8.029, 8.029, 0.0], [2.238, -6.968, 38.201]], "species": ["Ge", "Ge", "Ge", "Ge", "Ge", "Ni", "Ni", "Ni", "Ni", "Ni", "Ni", "Ni", "Ni", "Ni", "Ni", "Ge", "Ge", "Ge", "Ge", "Ni", "Ge", "Ni", "Ni", "Ni", "Ni", "Ni", "Ni", "Ni", "Ni", "Ni", "Al", "Al", "Al", "Al", "Al", "Al", "Al", "As", "As", "As", "As", "As", "As", "Ga", "Ga", "Ga", "Ga", "Ga", "Ga", "As", "As", "As", "As", "As", "As", "Al", "Al", "Al", "Al", "Al", "Al", "As", "As", "As", "As", "As", "As", "Ga", "Ga", "Ga", "Ga", "Ga", "Ga", "As", "As", "As", "As", "As", "As", "Al", "Al", "Al", "Al", "Al", "Al", "As", "As", "As", "As", "As", "As", "Ga", "Ga", "Ga", "Ga", "Ga", "Ga", "As", "As", "As", "As", "As", "As", "Al", "Al", "Al", "Al", "Al", "Al", "As", "As", "As", "As", "As", "As", "Ga", "Ga", "Ga", "Ga", "Ga", "As", "Al", "Ga", "As", "As", "As", "As", "Ni", "Ni", "Ni", "Ni", "Ni", "Ni", "Ni", "Ni", "Ni", "Ni", "Ge", "Ge", "Ge", "Ge", "Ge", "Ni", "Ni", "Ni", "Ni", "Ni", "Ni", "Ni", "Ni", "Ni", "Ni", "Ge", "Ge", "Ge", "Ge", "Ge", "Ni", "Ni", "Ni", "Ni", "Ni", "Ni", "Ni", "Ni", "Ni", "Ni", "Ge", "Ge", "Ge", "Ge", "Ge", "Ni", "Ni", "Ni", "Ni", "Ni", "Ni", "Ni", "Ni", "Ni", "Ni", "Ge", "Ge", "Ge", "Ge", "Ge", "Ni", "Ni", "Ni", "Ni", "Ni", "Ni", "Ni", "Ni", "Ni", "Ni", "Ge", "Ge", "Ge", "Ge", "Ge", "Ni", "Ni", "Ni", "Ni", "Ni", "Ni", "Ni", "Ni", "Ni", "Ni", "Ge", "Ge", "Ge", "Ge", "Ge", "Ni", "Ni", "Ni", "Ni", "Ni", "Ni", "Ni", "Ni", "Ni", "Ni"], "cartesian_positions_angstrom": [[-2.749, 9.107, -14.012], [-0.483, 4.442, -13.886], [-6.019, 7.615, -13.959], [2.843, 6.043, -13.888], [0.381, 10.786, -13.914], [-1.701, 7.026, -13.602], [0.542, 2.338, -13.45], [-4.022, 12.094, -13.484], [-5.091, 5.42, -13.464], [1.48, 8.739, -13.428], [-4.124, 7.774, -12.74], [-0.935, 9.421, -12.64], [-3.263, 14.328, -12.574], [-1.768, 3.018, -12.542], [1.328, 4.864, -12.532], [-5.532, 10.81, -12.322], [-3.113, 5.677, -12.232], [0.155, 7.271, -12.059], [-0.655, 1.025, -11.849], [-3.324, 10.102, -11.95], [-2.337, 12.229, -11.758], [2.471, 6.962, -11.726], [-0.083, 11.623, -11.715], [-6.246, 8.628, -11.605], [-0.989, 5.141, -11.49], [-2.051, 7.701, -11.298], [0.961, 9.359, -11.034], [0.469, 3.041, -10.96], [-4.662, 12.625, -10.964], [-5.137, 6.152, -10.954], [-3.315, 14.882, -10.346], [-4.106, 8.252, -10.361], [-1.583, 9.767, -10.246], [1.26, 5.461, -10.162], [-1.83, 3.188, -10.14], [-5.648, 10.483, -9.74], [-2.105, 6.205, -9.557], [0.316, 10.017, -8.695], [0.12, 2.27, -8.6], [-4.356, 5.98, -8.646], [-4.57, 13.836, -8.595], [-3.634, 9.988, -8.436], [-0.097, 6.069, -8.247], [3.954, 8.064, -7.318], [-0.019, 12.019, -7.23], [-4.037, 7.933, -7.078], [0.104, 8.142, -7.038], [-3.962, 12.051, -7.028], [0.001, 4.053, -6.93], [-1.946, 12.029, -5.668], [-6.096, 8.025, -5.743], [2.047, 4.003, -5.614], [2.095, 8.055, -5.662], [-2.079, 4.012, -5.665], [-1.986, 8.029, -5.678], [-2.007, 10.037, -4.256], [-6.022, 6.022, -4.256], [-6.022, 10.037, -4.256], [2.007, 6.022, -4.256], [2.007, 10.037, -4.256], [-2.007, 6.022, -4.256], [0.0, 10.037, -2.844], [-4.015, 6.022, -2.844], [-4.015, 10.037, -2.844], [-4.015, 14.051, -2.844], [0.0, 2.007, -2.844], [0.0, 6.022, -2.844], [0.0, 12.044, -1.422], [-4.015, 8.029, -1.422], [-4.015, 12.044, -1.422], [0.0, 0.0, -1.422], [0.0, 4.015, -1.422], [0.0, 8.029, -1.422], [-2.007, 12.044, 0.0], [-6.022, 8.029, 0.0], [2.007, 4.015, 0.0], [2.007, 8.029, 0.0], [-2.007, 4.015, 0.0], [-2.007, 8.029, 0.0], [-2.007, 10.037, 1.411], [-6.022, 6.022, 1.411], [-6.022, 10.037, 1.411], [2.007, 6.022, 1.411], [2.007, 10.037, 1.411], [-2.007, 6.022, 1.411], [0.0, 10.037, 2.822], [-4.015, 6.022, 2.822], [-4.015, 10.037, 2.822], [-4.015, 14.051, 2.822], [0.0, 2.007, 2.822], [0.0, 6.022, 2.822], [0.0, 12.044, 4.245], [-4.015, 8.029, 4.245], [-4.015, 12.044, 4.245], [0.0, 0.0, 4.245], [0.0, 4.015, 4.245], [0.0, 8.029, 4.245], [-1.99, 12.0, 5.624], [-6.032, 8.024, 5.622], [1.963, 4.025, 5.706], [1.994, 8.04, 5.693], [-1.972, 4.044, 5.709], [-2.0, 8.018, 5.662], [-2.011, 14.019, 6.963], [-2.032, 10.026, 7.068], [-6.042, 9.984, 7.073], [-1.965, 2.027, 7.119], [-1.915, 6.062, 7.153], [1.862, 6.056, 7.163], [-4.048, 13.789, 8.275], [-4.012, 6.15, 8.363], [-0.003, 10.032, 8.431], [-4.054, 10.042, 8.479], [0.064, 1.902, 8.611], [-0.068, 6.21, 8.849], [-0.19, 12.148, 9.593], [-3.807, 15.729, 9.645], [-3.833, 8.055, 9.908], [-4.529, 11.994, 10.016], [0.129, 8.331, 10.287], [-2.25, 12.441, 10.864], [0.936, 2.596, 10.87], [-0.102, 5.239, 11.231], [-5.898, 8.378, 11.412], [2.94, 6.703, 11.495], [-2.877, 3.472, 11.516], [-2.315, 9.986, 11.628], [2.148, 4.478, 11.958], [-3.502, 7.983, 12.234], [-2.69, 14.29, 12.26], [-0.127, 9.556, 12.284], [-0.798, 3.243, 12.331], [0.938, 7.236, 12.506], [-2.259, 5.466, 12.803], [0.228, 0.879, 12.939], [-4.552, 10.408, 13.07], [-1.558, 11.959, 13.139], [-1.271, 7.529, 13.225], [-4.488, 5.997, 13.299], [2.016, 9.233, 13.349], [-3.785, 12.543, 13.507], [1.217, 2.911, 13.563], [0.092, 5.133, 13.763], [-5.526, 8.123, 13.759], [3.228, 6.693, 13.773], [-3.15, 3.311, 13.842], [-2.254, 9.589, 13.911], [-3.138, 7.297, 14.721], [0.118, 8.857, 14.72], [-2.356, 13.887, 14.795], [-0.75, 2.64, 14.79], [-5.644, 12.443, 14.812], [1.354, 6.489, 15.117], [-1.805, 4.712, 15.099], [-4.164, 9.389, 15.186], [-7.383, 7.933, 15.152], [-0.96, 10.968, 15.227], [-3.252, 11.588, 15.725], [2.422, 8.455, 15.795], [-4.084, 5.13, 15.728], [-6.412, 10.044, 15.766], [-0.879, 6.777, 15.779], [-4.46, 14.091, 16.449], [1.171, 10.803, 16.483], [-5.264, 7.586, 16.484], [0.346, 4.434, 16.453], [-2.047, 9.146, 16.535], [-5.397, 11.947, 17.057], [0.228, 8.69, 17.056], [-2.202, 13.478, 17.061], [-0.565, 2.31, 17.075], [-3.014, 7.035, 17.046], [1.266, 6.605, 17.464], [-1.152, 11.403, 17.494], [-7.562, 8.243, 17.467], [-1.949, 4.976, 17.444], [-4.372, 9.833, 17.465], [-3.503, 12.099, 18.393], [2.13, 8.907, 18.371], [-4.31, 5.668, 18.385], [-6.688, 10.518, 18.379], [-1.098, 7.294, 18.374], [3.18, 6.822, 18.756], [-3.254, 3.598, 18.779], [-5.662, 8.418, 18.776], [-0.047, 5.217, 18.758], [-2.476, 10.012, 18.793], [2.213, 4.711, 19.35], [-0.199, 9.522, 19.338], [-2.594, 14.32, 19.354], [-0.996, 3.111, 19.34], [-3.403, 7.889, 19.341], [1.015, 7.119, 20.114], [-1.402, 11.907, 20.11], [0.212, 0.686, 20.105], [-2.191, 5.503, 20.095], [-4.608, 10.304, 20.134], [-3.656, 12.417, 20.695], [1.946, 9.249, 20.652], [-4.437, 5.972, 20.703], [1.152, 2.808, 20.666], [-1.247, 7.628, 20.676], [-4.711, 14.494, 21.047], [-3.116, 3.316, 21.098], [-5.463, 8.067, 21.066], [0.108, 4.895, 21.057], [-2.299, 9.709, 21.1], [-5.56, 12.206, 21.979], [0.043, 9.066, 21.965], [-2.318, 13.788, 21.994], [-0.765, 2.607, 21.943], [-3.136, 7.386, 21.994], [1.423, 6.235, 22.415], [-0.991, 11.124, 22.443], [-7.384, 7.837, 22.329], [-1.776, 4.687, 22.419], [-4.172, 9.459, 22.448], [-3.258, 11.594, 22.985], [2.379, 8.352, 22.852], [-4.028, 5.194, 23.048], [-6.439, 9.962, 22.876], [-0.821, 6.822, 22.937], [-4.496, 13.967, 23.665], [1.2, 10.835, 23.754], [-5.204, 7.588, 23.705], [0.374, 4.31, 23.647], [-2.037, 9.227, 23.758]]}}, {"contact_face": "(001)", "contact_strains_percent": [3.6, -6.0], "area_angstrom2": 112.8, "formula": "Al34As56Ga28Ge42Ni91", "electron_barrier_eV": 0.92, "hole_barrier_eV": 0.82, "interface_energy_J_per_m2": 1.27, "rough_electron_barriers_at_the_semiconductors_upper_and_lower_faces_from_the_field_in_its_middle_eV": [0.83, 1.01], "k_mesh": [4, 2, 1], "largest_force_eV_per_angstrom": 0.063, "relaxation_settled": true, "thickest_mixed_layer_angstrom": 0.8, "contact_atoms": 133, "contact_atoms_over_3.6_angstrom_from_the_semiconductors": 84, "structure_from_the_learned_potential": {"lattice_angstrom": [[4.015, 8.029, 0.0], [-12.044, 4.015, 0.0], [-3.549, -3.343, 37.351]], "species": ["Ni", "Ni", "Ni", "Ni", "Ni", "Ni", "Ge", "Ge", "Ge", "Ge", "Ge", "Ge", "Ni", "Ni", "Ni", "Ni", "Ni", "Ni", "Ni", "Ni", "Ni", "Ni", "Ni", "Ni", "Ge", "Ge", "Ge", "Ge", "Ge", "Ge", "Ni", "Ni", "Ni", "Ni", "Ni", "Ni", "Al", "Ni", "Al", "Ni", "Al", "Al", "Al", "Al", "Al", "As", "As", "As", "As", "As", "As", "As", "Ga", "Ga", "Ga", "Ga", "Ga", "Ga", "Ga", "As", "As", "As", "As", "As", "As", "As", "Al", "Al", "Al", "Al", "Al", "Al", "Al", "As", "As", "As", "As", "As", "As", "As", "Ga", "Ga", "Ga", "Ga", "Ga", "Ga", "Ga", "As", "As", "As", "As", "As", "As", "As", "Al", "Al", "Al", "Al", "Al", "Al", "Al", "As", "As", "As", "As", "As", "As", "As", "Ga", "Ga", "Ga", "Ga", "Ga", "Ga", "Ga", "As", "As", "As", "As", "As", "As", "As", "Al", "Al", "Al", "Al", "Al", "Al", "Al", "As", "As", "As", "As", "As", "As", "As", "Ga", "Ga", "Ga", "Ga", "Ga", "Ga", "Ga", "As", "As", "As", "As", "As", "As", "As", "Al", "Ni", "Al", "Al", "Al", "Al", "Ni", "Al", "Ni", "Ni", "Ni", "Ni", "Ni", "Ni", "Ni", "Ni", "Ni", "Ge", "Ge", "Ge", "Ge", "Ge", "Ge", "Ni", "Ni", "Ni", "Ni", "Ni", "Ni", "Ni", "Ni", "Ni", "Ni", "Ni", "Ni", "Ge", "Ge", "Ge", "Ge", "Ge", "Ge", "Ni", "Ni", "Ni", "Ni", "Ni", "Ni", "Ni", "Ni", "Ni", "Ni", "Ni", "Ni", "Ge", "Ge", "Ge", "Ge", "Ge", "Ge", "Ni", "Ni", "Ni", "Ni", "Ni", "Ni", "Ni", "Ni", "Ni", "Ni", "Ni", "Ni", "Ge", "Ge", "Ge", "Ge", "Ge", "Ge", "Ni", "Ni", "Ni", "Ni", "Ni", "Ni", "Ni", "Ni", "Ni", "Ni", "Ni", "Ni", "Ge", "Ge", "Ge", "Ge", "Ge", "Ge", "Ni", "Ni", "Ni", "Ni", "Ni", "Ni"], "cartesian_positions_angstrom": [[-6.281, 10.046, -14.198], [-0.932, 2.01, -14.154], [-3.613, 6.051, -14.129], [-9.671, 8.087, -14.014], [-0.306, 8.008, -14.027], [-6.93, 4.079, -13.972], [-11.644, 4.135, -13.794], [-2.285, 4.125, -13.779], [-4.931, 8.169, -13.74], [-5.58, 2.126, -13.63], [-8.311, 6.179, -13.566], [1.019, 6.106, -13.456], [-3.241, 2.018, -12.986], [-9.384, 4.147, -12.934], [-8.598, 10.13, -12.906], [-0.05, 4.087, -12.849], [-5.975, 6.165, -12.771], [-2.644, 8.195, -12.757], [-3.968, 10.249, -12.668], [-4.584, 4.101, -12.654], [-10.654, 6.17, -12.422], [-1.487, 6.078, -12.39], [-7.442, 8.059, -12.291], [1.949, 7.995, -12.25], [-6.378, 10.159, -11.875], [-0.916, 2.013, -11.782], [-3.722, 6.268, -11.756], [-9.766, 8.14, -11.566], [-0.357, 8.097, -11.582], [-6.655, 4.089, -11.452], [-11.65, 4.032, -11.434], [-2.379, 3.813, -11.411], [-4.944, 8.301, -11.359], [-8.229, 5.892, -11.176], [0.596, 5.905, -11.013], [-4.524, 2.288, -10.849], [-2.797, 9.58, -10.662], [-8.864, 3.372, -10.599], [2.775, 6.502, -10.474], [-4.535, 4.686, -10.297], [-6.079, 6.598, -10.146], [-10.267, 5.479, -10.082], [-1.778, 5.501, -9.92], [-2.137, 2.557, -9.503], [-5.949, 9.42, -9.453], [-8.091, 6.073, -8.67], [0.251, 5.989, -8.644], [-4.27, 2.034, -8.537], [-3.886, 5.997, -8.49], [-3.861, 10.131, -8.486], [0.011, 1.991, -8.438], [-8.044, 10.03, -8.426], [-0.03, 7.986, -7.215], [0.071, 4.048, -7.109], [-7.948, 4.14, -7.121], [-8.164, 7.995, -7.116], [-4.062, 8.03, -7.074], [-4.012, 4.024, -7.055], [-8.025, 12.052, -7.007], [-9.976, 4.024, -5.682], [1.989, 4.007, -5.616], [-6.007, 4.038, -5.641], [-6.095, 8.018, -5.704], [1.954, 8.028, -5.683], [-1.966, 4.014, -5.684], [-2.004, 8.015, -5.701], [-6.022, 10.037, -4.256], [-10.037, 6.022, -4.256], [-6.022, 2.007, -4.256], [-6.022, 6.022, -4.256], [2.007, 6.022, -4.256], [-2.007, 2.007, -4.256], [-2.007, 6.022, -4.256], [-4.015, 10.037, -2.844], [-8.029, 6.022, -2.844], [-4.015, 2.007, -2.844], [-4.015, 6.022, -2.844], [-8.029, 10.037, -2.844], [0.0, 2.007, -2.844], [0.0, 6.022, -2.844], [-8.029, 4.015, -1.422], [-8.029, 8.029, -1.422], [-4.015, 4.015, -1.422], [-4.015, 8.029, -1.422], [0.0, 0.0, -1.422], [0.0, 4.015, -1.422], [0.0, 8.029, -1.422], [-10.037, 4.015, 0.0], [2.007, 4.015, 0.0], [-6.022, 4.015, 0.0], [-6.022, 8.029, 0.0], [2.007, 8.029, 0.0], [-2.007, 4.015, 0.0], [-2.007, 8.029, 0.0], [-6.022, 10.037, 1.411], [-10.037, 6.022, 1.411], [-6.022, 2.007, 1.411], [-6.022, 6.022, 1.411], [2.007, 6.022, 1.411], [-2.007, 2.007, 1.411], [-2.007, 6.022, 1.411], [-4.015, 10.037, 2.822], [-8.029, 6.022, 2.822], [-4.015, 2.007, 2.822], [-4.015, 6.022, 2.822], [-8.029, 10.037, 2.822], [0.0, 2.007, 2.822], [0.0, 6.022, 2.822], [-8.029, 4.015, 4.245], [-8.029, 8.029, 4.245], [-4.015, 4.015, 4.245], [-4.015, 8.029, 4.245], [0.0, 0.0, 4.245], [0.0, 4.015, 4.245], [0.0, 8.029, 4.245], [-10.043, 4.007, 5.69], [2.01, 4.025, 5.672], [-6.015, 4.009, 5.69], [-6.025, 8.035, 5.663], [2.005, 8.015, 5.686], [-2.008, 4.026, 5.67], [-1.999, 7.998, 5.665], [-2.006, 9.996, 7.055], [-2.024, 2.018, 7.056], [-6.0, 6.043, 7.07], [-10.033, 6.037, 7.069], [-6.065, 10.019, 7.092], [-1.954, 6.013, 7.104], [1.989, 6.01, 7.111], [-4.025, 9.97, 8.461], [-0.019, 2.094, 8.461], [-8.011, 5.992, 8.474], [-4.024, 1.944, 8.477], [-3.971, 6.071, 8.498], [-8.067, 10.059, 8.546], [0.015, 5.992, 8.607], [-4.167, 4.015, 9.763], [-8.024, 3.931, 9.842], [-0.015, 0.127, 9.871], [-8.026, 7.993, 9.895], [-3.96, 8.047, 9.993], [0.047, 8.014, 10.014], [0.003, 3.979, 10.042], [-10.01, 4.173, 11.215], [-6.06, 3.924, 11.314], [-6.023, 7.921, 11.348], [2.097, 8.152, 11.422], [-2.45, 3.682, 11.51], [-1.937, 8.12, 11.493], [-9.969, 7.855, 11.554], [-6.45, 10.156, 12.34], [-0.353, 3.951, 12.401], [-1.759, 5.902, 12.489], [-4.878, 2.205, 12.749], [2.357, 5.986, 12.799], [-6.534, 5.851, 12.814], [-2.386, 1.904, 12.963], [-9.582, 5.774, 13.171], [3.176, 8.07, 13.579], [-3.308, 4.166, 13.66], [-6.048, 8.152, 13.725], [0.107, 5.97, 13.905], [-1.401, 8.083, 13.946], [1.497, 3.962, 13.962], [-8.036, 4.255, 14.161], [-4.638, 6.202, 14.266], [-7.573, 10.172, 14.286], [-0.0, 2.098, 14.274], [0.933, 8.179, 14.534], [-5.118, 10.222, 14.666], [-5.668, 4.112, 14.737], [-8.361, 8.089, 14.772], [-2.384, 6.136, 14.927], [-1.027, 4.08, 14.984], [-10.569, 4.351, 15.067], [-4.316, 2.192, 15.052], [-7.03, 6.251, 15.176], [-3.81, 8.324, 15.203], [2.209, 6.304, 15.244], [-9.866, 6.626, 15.915], [-7.151, 2.681, 15.944], [-1.089, 0.694, 15.947], [-6.44, 8.702, 16.079], [-3.78, 4.616, 16.088], [-0.408, 6.766, 16.099], [0.849, 4.745, 16.296], [-1.777, 8.833, 16.311], [-2.406, 2.765, 16.361], [-8.529, 4.8, 16.425], [-5.134, 6.819, 16.486], [-7.84, 10.858, 16.527], [-6.204, 4.77, 17.146], [-0.138, 2.746, 17.103], [-5.504, 10.81, 17.128], [-2.822, 6.825, 17.196], [0.581, 8.83, 17.102], [-8.897, 8.771, 17.138], [-4.844, 2.764, 17.585], [-10.841, 4.781, 17.67], [-4.187, 8.82, 17.683], [-1.48, 4.779, 17.562], [1.852, 6.792, 17.699], [-7.506, 6.8, 17.67], [-3.776, 4.78, 18.429], [-9.823, 6.822, 18.356], [-7.142, 2.8, 18.369], [-0.448, 6.811, 18.433], [-1.126, 0.805, 18.365], [-6.484, 8.838, 18.441], [-2.463, 2.702, 18.79], [-8.483, 4.677, 18.811], [-1.783, 8.714, 18.74], [0.845, 4.671, 18.748], [-7.827, 10.725, 18.873], [-5.119, 6.673, 18.826], [-5.754, 4.271, 19.617], [0.263, 2.267, 19.613], [-5.09, 10.32, 19.656], [-2.412, 6.284, 19.635], [0.94, 8.312, 19.628], [-8.437, 8.298, 19.653], [-4.426, 2.156, 20.016], [-10.448, 4.173, 20.078], [-3.745, 8.189, 19.99], [-1.078, 4.145, 20.063], [2.243, 6.156, 20.04], [-7.094, 6.167, 20.02], [-3.382, 4.168, 20.795], [-9.393, 6.19, 20.74], [-2.701, 10.207, 20.752], [-0.047, 6.167, 20.758], [3.294, 8.195, 20.809], [-6.052, 8.2, 20.81], [-2.07, 2.168, 21.285], [-8.08, 4.168, 21.286], [-1.36, 8.192, 21.236], [1.302, 4.166, 21.239], [-7.389, 10.218, 21.346], [-4.721, 6.168, 21.27], [-5.755, 4.155, 22.02], [0.212, 2.15, 22.013], [-5.114, 10.189, 22.074], [-2.435, 6.133, 22.01], [0.928, 8.194, 22.04], [-8.393, 8.191, 22.062], [-4.39, 2.283, 22.445], [-10.487, 4.288, 22.483], [-3.769, 8.273, 22.33], [-1.17, 4.219, 22.523], [2.283, 6.317, 22.427], [-7.036, 6.283, 22.379]]}, "structure_relaxed_in_r2scan": {"lattice_angstrom": [[4.015, 8.029, 0.0], [-12.044, 4.015, 0.0], [-3.513, -3.389, 37.371]], "species": ["Ni", "Ni", "Ni", "Ni", "Ni", "Ni", "Ge", "Ge", "Ge", "Ge", "Ge", "Ge", "Ni", "Ni", "Ni", "Ni", "Ni", "Ni", "Ni", "Ni", "Ni", "Ni", "Ni", "Ni", "Ge", "Ge", "Ge", "Ge", "Ge", "Ge", "Ni", "Ni", "Ni", "Ni", "Ni", "Ni", "Al", "Ni", "Al", "Ni", "Al", "Al", "Al", "Al", "Al", "As", "As", "As", "As", "As", "As", "As", "Ga", "Ga", "Ga", "Ga", "Ga", "Ga", "Ga", "As", "As", "As", "As", "As", "As", "As", "Al", "Al", "Al", "Al", "Al", "Al", "Al", "As", "As", "As", "As", "As", "As", "As", "Ga", "Ga", "Ga", "Ga", "Ga", "Ga", "Ga", "As", "As", "As", "As", "As", "As", "As", "Al", "Al", "Al", "Al", "Al", "Al", "Al", "As", "As", "As", "As", "As", "As", "As", "Ga", "Ga", "Ga", "Ga", "Ga", "Ga", "Ga", "As", "As", "As", "As", "As", "As", "As", "Al", "Al", "Al", "Al", "Al", "Al", "Al", "As", "As", "As", "As", "As", "As", "As", "Ga", "Ga", "Ga", "Ga", "Ga", "Ga", "Ga", "As", "As", "As", "As", "As", "As", "As", "Al", "Ni", "Al", "Al", "Al", "Al", "Ni", "Al", "Ni", "Ni", "Ni", "Ni", "Ni", "Ni", "Ni", "Ni", "Ni", "Ge", "Ge", "Ge", "Ge", "Ge", "Ge", "Ni", "Ni", "Ni", "Ni", "Ni", "Ni", "Ni", "Ni", "Ni", "Ni", "Ni", "Ni", "Ge", "Ge", "Ge", "Ge", "Ge", "Ge", "Ni", "Ni", "Ni", "Ni", "Ni", "Ni", "Ni", "Ni", "Ni", "Ni", "Ni", "Ni", "Ge", "Ge", "Ge", "Ge", "Ge", "Ge", "Ni", "Ni", "Ni", "Ni", "Ni", "Ni", "Ni", "Ni", "Ni", "Ni", "Ni", "Ni", "Ge", "Ge", "Ge", "Ge", "Ge", "Ge", "Ni", "Ni", "Ni", "Ni", "Ni", "Ni", "Ni", "Ni", "Ni", "Ni", "Ni", "Ni", "Ge", "Ge", "Ge", "Ge", "Ge", "Ge", "Ni", "Ni", "Ni", "Ni", "Ni", "Ni"], "cartesian_positions_angstrom": [[-6.293, 10.086, -14.222], [-0.933, 2.065, -14.19], [-3.623, 6.092, -14.144], [-9.683, 8.119, -14.052], [-0.32, 8.032, -14.055], [-6.944, 4.098, -14.013], [-11.682, 4.175, -13.772], [-2.315, 4.153, -13.752], [-4.956, 8.202, -13.731], [-5.607, 2.148, -13.62], [-8.336, 6.214, -13.574], [1.01, 6.129, -13.46], [-3.258, 2.02, -13.007], [-9.39, 4.154, -13.02], [-8.587, 10.152, -12.934], [-0.044, 4.1, -12.863], [-5.986, 6.174, -12.822], [-2.633, 8.202, -12.753], [-3.966, 10.269, -12.64], [-4.605, 4.098, -12.648], [-10.649, 6.176, -12.426], [-1.489, 6.08, -12.364], [-7.436, 8.079, -12.274], [1.948, 7.999, -12.226], [-6.347, 10.177, -11.897], [-0.908, 2.017, -11.81], [-3.743, 6.248, -11.768], [-9.766, 8.158, -11.583], [-0.371, 8.114, -11.607], [-6.688, 4.091, -11.493], [-11.616, 4.035, -11.404], [-2.395, 3.783, -11.398], [-4.944, 8.269, -11.364], [-8.235, 5.902, -11.208], [0.578, 5.926, -11.01], [-4.528, 2.278, -10.825], [-2.829, 9.552, -10.658], [-8.918, 3.475, -10.61], [2.792, 6.494, -10.49], [-4.566, 4.685, -10.283], [-6.099, 6.597, -10.16], [-10.268, 5.513, -10.07], [-1.767, 5.497, -9.936], [-2.12, 2.511, -9.508], [-5.94, 9.439, -9.482], [-8.096, 6.074, -8.674], [0.256, 5.972, -8.625], [-4.254, 2.034, -8.512], [-3.851, 5.989, -8.495], [-3.851, 10.095, -8.471], [0.011, 1.984, -8.414], [-8.037, 10.03, -8.422], [-0.021, 7.976, -7.21], [0.07, 4.044, -7.091], [-7.945, 4.124, -7.14], [-8.158, 8.001, -7.11], [-4.039, 8.026, -7.07], [-4.011, 4.031, -7.045], [-8.014, 12.039, -6.999], [-9.968, 4.021, -5.676], [1.991, 4.005, -5.606], [-6.01, 4.036, -5.639], [-6.086, 8.016, -5.702], [1.962, 8.024, -5.68], [-1.967, 4.012, -5.668], [-1.995, 8.012, -5.689], [-6.022, 10.037, -4.256], [-10.037, 6.022, -4.256], [-6.022, 2.007, -4.256], [-6.022, 6.022, -4.256], [2.007, 6.022, -4.256], [-2.007, 2.007, -4.256], [-2.007, 6.022, -4.256], [-4.015, 10.037, -2.844], [-8.029, 6.022, -2.844], [-4.015, 2.007, -2.844], [-4.015, 6.022, -2.844], [-8.029, 10.037, -2.844], [0.0, 2.007, -2.844], [0.0, 6.022, -2.844], [-8.029, 4.015, -1.422], [-8.029, 8.029, -1.422], [-4.015, 4.015, -1.422], [-4.015, 8.029, -1.422], [0.0, 0.0, -1.422], [0.0, 4.015, -1.422], [0.0, 8.029, -1.422], [-10.037, 4.015, 0.0], [2.007, 4.015, 0.0], [-6.022, 4.015, 0.0], [-6.022, 8.029, 0.0], [2.007, 8.029, 0.0], [-2.007, 4.015, 0.0], [-2.007, 8.029, 0.0], [-6.022, 10.037, 1.411], [-10.037, 6.022, 1.411], [-6.022, 2.007, 1.411], [-6.022, 6.022, 1.411], [2.007, 6.022, 1.411], [-2.007, 2.007, 1.411], [-2.007, 6.022, 1.411], [-4.015, 10.037, 2.822], [-8.029, 6.022, 2.822], [-4.015, 2.007, 2.822], [-4.015, 6.022, 2.822], [-8.029, 10.037, 2.822], [0.0, 2.007, 2.822], [0.0, 6.022, 2.822], [-8.029, 4.015, 4.245], [-8.029, 8.029, 4.245], [-4.015, 4.015, 4.245], [-4.015, 8.029, 4.245], [0.0, 0.0, 4.245], [0.0, 4.015, 4.245], [0.0, 8.029, 4.245], [-10.044, 4.004, 5.678], [2.007, 4.024, 5.665], [-6.016, 4.01, 5.68], [-6.027, 8.031, 5.656], [2.004, 8.021, 5.676], [-2.01, 4.025, 5.662], [-2.001, 8.003, 5.658], [-2.009, 10.001, 7.061], [-2.029, 2.019, 7.06], [-5.997, 6.039, 7.076], [-10.033, 6.031, 7.067], [-6.064, 10.017, 7.092], [-1.963, 6.013, 7.102], [1.99, 6.014, 7.106], [-4.028, 9.968, 8.456], [-0.019, 2.086, 8.458], [-8.016, 5.992, 8.466], [-4.027, 1.949, 8.479], [-3.97, 6.073, 8.497], [-8.07, 10.056, 8.537], [0.013, 5.998, 8.591], [-4.152, 4.022, 9.78], [-8.031, 3.932, 9.841], [-0.03, 0.115, 9.877], [-8.031, 7.992, 9.896], [-3.964, 8.047, 10.001], [0.032, 8.016, 10.019], [0.026, 3.982, 10.026], [-10.021, 4.168, 11.204], [-6.066, 3.932, 11.303], [-6.033, 7.909, 11.326], [2.079, 8.141, 11.427], [-2.434, 3.67, 11.522], [-1.948, 8.123, 11.49], [-9.944, 7.836, 11.566], [-6.418, 10.134, 12.329], [-0.322, 3.991, 12.348], [-1.765, 5.904, 12.499], [-4.912, 2.193, 12.727], [2.347, 5.978, 12.8], [-6.485, 5.853, 12.815], [-2.448, 1.882, 12.95], [-9.586, 5.746, 13.171], [3.154, 8.099, 13.575], [-3.321, 4.167, 13.642], [-6.051, 8.16, 13.713], [0.112, 5.98, 13.901], [-1.406, 8.09, 13.962], [1.486, 3.956, 13.969], [-8.026, 4.268, 14.184], [-4.642, 6.193, 14.303], [-7.583, 10.198, 14.264], [0.018, 2.094, 14.319], [0.939, 8.18, 14.553], [-5.115, 10.224, 14.665], [-5.667, 4.116, 14.775], [-8.366, 8.112, 14.757], [-2.392, 6.137, 14.931], [-1.063, 4.061, 14.93], [-10.554, 4.345, 15.071], [-4.32, 2.198, 15.029], [-7.056, 6.276, 15.174], [-3.804, 8.32, 15.206], [2.214, 6.294, 15.244], [-9.85, 6.637, 15.914], [-7.155, 2.68, 15.943], [-1.068, 0.665, 15.952], [-6.459, 8.713, 16.078], [-3.752, 4.596, 16.096], [-0.421, 6.788, 16.084], [0.813, 4.754, 16.266], [-1.772, 8.847, 16.325], [-2.385, 2.751, 16.366], [-8.523, 4.813, 16.439], [-5.142, 6.831, 16.492], [-7.82, 10.832, 16.534], [-6.196, 4.767, 17.118], [-0.099, 2.735, 17.045], [-5.484, 10.807, 17.099], [-2.817, 6.823, 17.183], [0.591, 8.835, 17.071], [-8.92, 8.761, 17.11], [-4.822, 2.758, 17.617], [-10.831, 4.763, 17.681], [-4.168, 8.816, 17.713], [-1.467, 4.76, 17.557], [1.87, 6.799, 17.713], [-7.488, 6.807, 17.694], [-3.773, 4.794, 18.421], [-9.823, 6.821, 18.346], [-7.14, 2.815, 18.36], [-0.453, 6.803, 18.407], [-1.135, 0.818, 18.358], [-6.48, 8.858, 18.434], [-2.463, 2.713, 18.808], [-8.472, 4.69, 18.825], [-1.761, 8.714, 18.756], [0.85, 4.673, 18.73], [-7.816, 10.733, 18.894], [-5.104, 6.688, 18.834], [-5.754, 4.276, 19.612], [0.258, 2.258, 19.599], [-5.085, 10.329, 19.658], [-2.409, 6.293, 19.633], [0.916, 8.311, 19.609], [-8.441, 8.3, 19.638], [-4.421, 2.162, 20.044], [-10.445, 4.173, 20.098], [-3.735, 8.192, 20.009], [-1.066, 4.142, 20.069], [2.244, 6.15, 20.046], [-7.085, 6.171, 20.032], [-3.385, 4.187, 20.766], [-9.405, 6.202, 20.706], [-2.704, 10.216, 20.724], [-0.056, 6.171, 20.714], [3.274, 8.204, 20.769], [-6.056, 8.207, 20.775], [-2.077, 2.194, 21.337], [-8.086, 4.176, 21.324], [-1.352, 8.203, 21.275], [1.282, 4.172, 21.261], [-7.389, 10.232, 21.407], [-4.725, 6.174, 21.315], [-5.74, 4.146, 22.015], [0.219, 2.154, 22.006], [-5.092, 10.174, 22.074], [-2.422, 6.137, 22.006], [0.95, 8.201, 22.02], [-8.387, 8.182, 22.032], [-4.4, 2.264, 22.483], [-10.486, 4.299, 22.508], [-3.75, 8.262, 22.342], [-1.168, 4.231, 22.546], [2.268, 6.308, 22.434], [-7.044, 6.27, 22.395]]}}], "notes_on_the_results": {"notes": ["the search could add or remove atoms at the chemical potentials given, as if from a reservoir, and the interface energy includes what that gained; had the two crystals been their only source, with pure elements left over or the alloy's proportions shifted, the same cells would give 1.55 J/m², or less if those elements reacted in turn", "along (001) this ordered alloy is a stack of pure planes, and the search tried only three of each face's four endings, so which parent compound's layer meets the contact, and a surplus of up to a plane, may come from that limit or from only a slight preference"]}, "run_times": ["structure search with the learned potential PET-MAD, 2 runs (227 to 251 atoms): 936 to 2,363 s each on 16 vCPUs (AMD EPYC, Intel Xeon).", "r²SCAN relaxation in our DFT code, 2 runs (227 to 251 atoms): 281 to 334 s each on 60 vCPUs (Intel Xeon).", "r²SCAN single point in our DFT code (227 atoms): 2,866 s on 60 vCPUs (Intel Xeon).", "r²SCAN single point in our DFT code (251 atoms): 287 s on 60 vCPUs (Intel Xeon)."]}